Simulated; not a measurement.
{"formula": "Au2InSb", "space_group": "R-3m", "property": "Bader charges", "method": {"name": "r²SCAN, with Bader's analysis of the density", "program": "our DFT code", "known_error": "In our tests on over 100 crystals, our DFT code's and VASP's mean charges of an element differed by 0.01 e in the median, and by about 0.3 e at most, in perchlorates, where our DFT code's match a calculation with all the electrons."}, "notes": ["A Bader charge is not an oxidation state: in a salt it's usually smaller, and in an alloy it also counts how the atoms share the space.", "Our own script averages the atoms' charges, and gives any maximum of the density on a bond between two like atoms of a non-metal or metalloid to those atoms.", "Electrons between the atoms, as in an electride, count as an atom's unless the density has a maximum there.", "The values leave out spin–orbit coupling."], "structure": {"cell": {"a": 4.107, "c": 18.857}, "sites": [["Au", "6c", 0, 0, 0.2502], ["In", "3a", 0, 0, 0], ["Sb", "3b", 0, 0, 0.5]], "relaxed_in": "r²SCAN", "starting_structure": "a calculated one from the Alexandria database"}, "values": {"mean_charges_e": {"Au": -0.67, "In": 0.78, "Sb": 0.56}, "mean_basin_volumes_Å3": {"Au": 25.1, "In": 19.0, "Sb": 22.5}}, "ground_state": {"method": "r²SCAN", "program": "our DFT code", "energy_above_hull_meV_per_atom": 66, "magnetic_order": "none"}, "notes_on_the_results": {"notes": ["The remaining notes are on the crystal's structure and ground state.", "The crystal lies 66 meV per atom above another structure of this formula, one built by analogy with a form of Pt₂InSb, in space group P-6m2."]}, "run_times": {"this_property": ["Our DFT code, r²SCAN single point with Bader charges (4 atoms, 2,560 k-points): 29 s on 4 vCPUs (Intel Xeon)."]}}